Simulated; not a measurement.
{"film": "amorphous In–Sn–Zn oxide (In:Sn:Zn = 3:1:2)", "defect": "a proton", "series": "Protons in whole cells of amorphous oxides, from film to film", "method": "Plane-wave PAW DFT in our DFT code, at the one k-point (¼, ¼, ¼) and at the film's own fixed lattice. r²SCAN found the structures, with the middle of a smooth cutoff at 330 eV in the searches and then at 540 eV. HSE06, DD-PBE0 and HISS are single points at those structures, at 510 eV. DD-PBE0 has 1/ε∞ = 0.251 of exact exchange, by the film's calculated ε∞, and HISS is a double range-separated hybrid. An even number of electrons was relaxed without spin, and then tested for a lower magnetic state in r²SCAN, but not in the hybrids. \"HSE06, relaxed\" has each structure converged again in HSE06. The search alone was at the k-point (½, ½, ½). A site is named by the metals about its O in the perfect film. The proton was relaxed from three starts on every O, and from more on the lower ones, with no anneal of the film. The hydride was relaxed in holes throughout the cell, and again about the lowest. A minimum or a hop wasn't kept if its atoms that move over 0.5 Å are 20 or more, and form a chain across the cell, and so join their own images. A glass can relax for good when it's disturbed. So at low or limiting minima the defect was undone and the film relaxed, and any gain of over 0.05 eV was added back there, and at each minimum that is nearer to that film than to the first. That test can miss a gain, so a low site may still owe some of its depth to one. It can also find a gain that a form hadn't taken, which puts that form too high. H⁻ was also searched at a few single sites of the same cell, at (¼, ¼, ¼) and with its hops. The lowest of those forms count too where, after tests for a chain and for a gain, they lie clearly under the others in r²SCAN or in a hybrid's single point. At −1, H was also searched throughout the cell as a hydroxyl beside two electrons that metals trap, mostly by drawing two metals together as the O between them made way, or by making room for a lone pair on any Sn, Sb or Ge. That search was at (¼, ¼, ¼), and passed over any form whose undoing left the glass itself lower. Each such form has its own correction for images. It had no hops, so how fast it arises is unknown. The table's energies are r²SCAN single points at 540 eV on the search's structures. An O's lowest minimum may also be one that the search for hops came upon, and the low sites were searched hardest. The cell's lowest were relaxed again at 540 eV. A formation energy has the Fermi level at the same method's conduction edge, with the atoms at rest, counts O from ½O₂ and H from ½H₂, and has Kumagai and Oba's correction for a charge's images, as the mean over the cell's converged structures at that charge. The level is the Fermi level at which the lowest forms that were found at the two charges tie, wherever they lie in the cell. It's counted from that edge, so one in the gap is negative. Lengths, charges and harmonic wavenumbers are r²SCAN's. A metal counts as bonded to O and to H within 2.65 and 2.45 Å for In, 2.6 and 2.35 Å for Sn and 2.5 and 2.25 Å for Zn. A bond to O is broken or made if it passes that by 0.15 Å on both sides.", "film's_making": "The film is modelled by 6 cubic and periodic cells of 145 atoms, with no surface and no hydrogen of their own. They're fully oxidised (In at +3, Sn at +4, Zn at +2), so no cation dopes them, and they have no carriers. A learned potential cooled each from a melt, at 30 K/ps from 1,900 to 700 K, at no pressure. Its cations began mixed at random, and cells so small can't show whether they would separate. r²SCAN relaxed the cells to zero pressure, though a cube keeps a shear stress, mostly of 1 to 2 GPa, and aged them: it put a vacancy (neutral, and +2) or a proton at each O, or a hydride beside each metal atom, relaxed, undid that and relaxed again, and kept forms that were over 0.04 eV lower with no O–O or metal–metal bond. A wider search can still find lower ones. A sputtered or ALD film isn't made so, and its structure may differ.", "known_errors": "The following tests are of the same methods in amorphous In–Ga–Zn oxides, and not in this film. In six cells of different compositions, r²SCAN's search for the proton went on with more starts at every O and about 70% more hops, which lowered the lowest site in one, by 0.06 eV. An anneal by a learned potential, of 32 ps at up to 900 K, then led to a deeper site in two, by 0.12 and 0.18 eV (9 and 15% of the long-range barrier), or in all six, by up to 0.5, if changes that span the cell count. None of those cells was of lowered density. Some of a site's depth in a hybrid may be a gain of the film's that r²SCAN lacks. The remaining tests were of defects at single sites in such films. Forms in five compositions were relaxed again in cells eight times as large, in r²SCAN at the lower cutoff and with no new search. Some bare vacancies then gave their electrons to the band, and fell by 0.4 to 1.5 eV (30% of r²SCAN's gap or more), so the small cell can hold forms that a film wouldn't. They were all three neutral ones whose filled level lay within 0.3 eV of the conduction edge, three of 13 from there to 0.7, and seven of nine at +1 within 0.6, but none of 13 deeper forms. With electrons kept at the defect, 39 levels moved by 0.05 eV (root mean square; 4% of that gap), and 81 formation energies by 0.06, but 20 others, in which more than five atoms move over 0.5 Å, by 0.18 (15%). At the same structures, 16 r²SCAN levels differed in VASP by 0.04 eV, and 40 formation energies by 0.07 (root mean squares; 3 and 5% of the gap). From each method's conduction edge, 29 levels lay on average 0.57 eV higher in r²SCAN than in the RPA with G₀W₀'s edge, and 0.40 higher in HSE06 (19 and 14% of G₀W₀'s gap). DD-PBE0's and HISS's differed from the RPA's by 2 and 5% of it (root mean squares), though their gaps are 17% wider. Those tests were made before the hydroxyl was searched at −1. With about twice the starts its energy stayed within 0.05 eV at 17 of 24 sites, fell at six, by up to 0.3 eV (about 25% of r²SCAN's gap), and rose at one, by 0.4. A site then also starts from the whole cell's other minima, which lowered about one in eight, by a median of 0.3 eV and up to 1.2. Others may be missed by as much. In cells eight times as large, 20 forms with two electrons trapped beside one H were relaxed again too. Five of the nine whose filled level lay over r²SCAN's conduction edge or within 0.3 eV of it gave them to the band, but none of 11 deeper ones. With their electrons kept, their levels moved by 0.05 eV (root mean square; 3% of r²SCAN's gap). With the hydroxyl, 13 r²SCAN levels differed in VASP by 0.02 eV (2% of the gap), and 11 lay on average 0.57 eV over the RPA's, HSE06's 0.36 over, DD-PBE0's 0.04 under and HISS's 0.06 over (19, 12, 1 and 2% of G₀W₀'s gap). The correction for images puts its whole charge at the H, which by a model of two point charges lowers its level by about 0.02 eV.", "lab_check": "Nothing that this method gives for defects in this film has been checked against measurements. Against six measured amorphous oxides with Sn or Mg, HSE06's gaps were on average 31% too narrow, and HISS's and DD-PBE0's 12 and 15% off (root mean squares). What follows is of the same method in oxides of In, Ga and Zn alone. We found no measured thermodynamic level or formation energy of this defect in an amorphous film, so those and their trends with composition are unchecked. r²SCAN and HSE06 make H a shallow donor in crystalline ZnO, In₂O₃ and β-Ga₂O₃, as H or muonium is observed to be, while DD-PBE0 and HISS put its (+1/−1) level 0.3 eV under β-Ga₂O₃'s conduction edge. In dense amorphous InGaZnO₄ each method makes the lowest H⁺ stabler than the lowest H⁻ up to the conduction edge, in all eight cells, and in HSE06 no neutral atom was stable at any of 58 sites, as measured carriers and muons imply. A hydroxyl beside two trapped electrons, which was searched after that check, is stabler than the cell's lowest H⁺ at the edge in one of them in DD-PBE0 and HISS, and in none in r²SCAN or HSE06. With no bar set, H⁻'s filled level there (at the 50 or so sites where it stood out from the valence band) was on average 27% shallower in HSE06 than a measured state that grows with H but may be OH's, and 3 to 6% deeper in HISS and DD-PBE0. Five of hydrogen's harmonic wavenumbers in crystalline ZnO and In₂O₃ were 5.3% from measured ones in r²SCAN (root mean square, with the stretches' anharmonicity taken out), which just misses our bar of 5%. HSE06's gap of amorphous InGaZnO₄ is 21% under measured ones, and DD-PBE0's and HISS's are 8 to 9% over.", "cell": {"name": "cell 6", "atoms": "In30 Sn10 Zn20 O85", "side_Å": 12.31, "film's_density_g/cm³": 6.55, "defects_per_cm³": "5e+20"}, "table_in_r²SCAN": {"columns": "the O and its metals; and at its lowest minimum, H's distances to that O and to the next in Å, the furthest move of an atom of the film in Å, and the energy. Energies are in eV, over the table's lowest.", "rows": ["60 In3 1.023 1.65 0.3 0.32", "61 InSn2Zn 1.000 1.65 0.8 0.80", "62 In3Sn 0.978 2.11 0.3 1.10", "63 In2SnZn2 0.987 1.88 0.6 0.57", "64 In2Zn2 1.047 1.45 0.4 1.31", "65 In3SnZn 0.989 1.85 0.4 0.85", "66 In3 0.983 1.71 0.4 1.00", "67 InZn2 0.969 2.29 1.1 0.43", "68 InSnZn 0.989 1.85 0.4 0.41", "69 In3Zn 1.001 1.64 0.8 1.09", "70 In2Zn2 1.017 1.60 1.0 0.46", "71 In3Sn 0.977 1.97 0.6 1.00", "72 In2Sn 0.974 2.07 0.4 0.80", "73 InSnZn 0.979 1.91 0.3 0.47", "74 InSnZn2 1.052 1.45 1.0 0.69", "75 InSnZn2 0.994 1.70 1.1 0.81", "76 In2Sn 0.985 1.92 0.2 0.65", "77 In3Zn 0.980 1.87 0.8 0.08", "78 In3Zn 0.987 1.82 0.7 1.38", "79 In3Zn 0.971 2.06 1.4 0.97", "80 In2Sn 0.972 2.14 1.1 0.52", "81 InSnZn2 1.020 1.61 0.6 0.82", "82 InSnZn 0.972 1.92 0.9 0.68", "83 In3Sn 0.984 2.03 0.5 1.07", "84 In3Sn 0.985 1.88 0.6 0.74", "85 In2Zn 0.969 2.70 0.2 0.09", "86 In3Sn 1.050 1.42 1.0 0.64", "87 In3Zn 0.987 1.99 0.5 0.96", "88 In3 0.986 1.76 0.4 0.56", "89 InSnZn2 1.004 1.66 0.9 0.91", "90 In2Zn2 0.996 1.72 1.1 0.88", "91 InSnZn 1.016 1.54 0.4 0.58", "92 InSnZn2 0.972 2.00 0.6 0.74", "93 In3Sn 0.983 1.76 1.2 0.43", "94 In3Zn 1.000 1.77 0.3 0.91", "95 In3Zn 0.987 1.93 0.8 0.91", "96 In2SnZn 0.976 2.03 0.2 0.00", "97 In3Zn 1.039 1.48 0.5 0.61", "98 InZn3 0.994 1.73 0.5 0.63", "99 In2Zn2 0.985 1.78 1.4 0.16", "100 In2Zn2 0.976 1.88 0.6 0.60", "101 InZn3 0.998 1.69 0.6 0.59", "102 SnZn3 1.045 1.46 0.5 0.61", "103 In3 1.010 1.68 0.5 0.53", "104 InSnZn 1.007 1.62 0.3 0.94", "105 InSnZn2 0.996 1.68 0.5 0.70", "106 In2SnZn 0.984 1.99 1.0 0.73", "107 In2SnZn 0.977 2.38 0.8 1.18", "108 InSnZn 1.022 1.51 0.7 0.47", "109 In3Zn 1.068 1.35 0.4 1.28", "110 SnZn2 0.987 1.97 0.2 0.49", "111 In2Zn2 1.001 1.76 1.2 0.18", "112 InSnZn2 0.975 2.16 0.6 0.87", "113 In2Sn 1.006 1.60 0.4 0.86", "114 In3Zn 1.007 1.57 0.7 0.41", "115 In2SnZn 0.978 1.80 0.6 0.87", "116 InSn2 0.972 2.45 0.2 0.88", "117 In2SnZn 0.985 1.86 0.6 1.14", "118 In3 0.971 2.50 0.2 0.74", "119 InZn3 1.009 1.68 1.2 0.15", "120 In2Sn 1.005 1.75 1.0 0.63", "122 InSn2 0.977 2.37 0.3 0.37", "123 In2Zn 1.012 1.59 0.5 0.29", "124 InSnZn2 1.009 1.64 0.8 1.14", "125 InZn3 1.000 1.74 1.8 0.22", "126 In4 0.993 1.67 0.4 0.44", "127 In2SnZn 1.015 1.67 1.6 0.37", "128 In3Sn 0.985 1.98 0.5 0.77", "129 InZn3 0.989 1.73 0.5 0.51", "130 InSnZn 0.988 1.81 0.3 0.05", "131 In3Sn 1.026 1.48 0.7 1.24", "132 InSn2Zn 1.004 1.62 0.3 1.15", "133 In3Zn 0.983 1.85 0.5 0.86", "134 InSn2Zn 1.005 1.66 0.3 1.07", "135 In3Zn 0.996 1.85 1.1 0.86", "136 In3Zn 0.989 1.70 0.6 0.80", "137 In2Zn 0.977 1.87 0.6 0.14", "138 In2Sn 1.012 1.76 0.3 0.44", "139 In2SnZn 0.987 1.89 0.5 0.57", "140 InSn2Zn 0.993 1.73 0.6 1.05", "141 InSnZn2 0.969 2.32 1.4 0.54", "143 In2SnZn 1.001 1.72 1.2 0.94", "144 InSnZn 0.991 1.69 0.6 0.34"], "mean_eV": 0.69, "standard_deviation_eV": 0.32, "mean_by_metals_eV": {"In2Zn": "0.17 at 3 sites", "InZn3": "0.42 at 5 sites", "InSnZn": "0.49 at 8 sites", "In2Zn2": "0.60 at 6 sites", "In3": "0.63 at 5 sites", "In2Sn": "0.65 at 6 sites", "In2SnZn": "0.73 at 8 sites", "InSnZn2": "0.80 at 9 sites", "In3Zn": "0.85 at 13 sites", "In3Sn": "0.87 at 8 sites", "InSn2Zn": "1.02 at 4 sites"}}, "O_on_which_no_minimum_was_kept": {"In2Sn": 1, "In2SnZn": 1}, "cell's_gap_eV": {"r²SCAN": 0.92, "HSE06": 1.98, "DD-PBE0": 2.68, "HISS": 2.88, "HSE06, relaxed": 2.06}, "lowest_at_charge_+1": [{"site": "O 96 (In2SnZn)", "its_metals_in_the_perfect_film_(and_how_many_O_each_has)": "Sn at 2.07 Å (6 O), In at 2.20 Å (6 O), In at 2.20 Å (6 O), Zn at 2.46 Å (5 O)", "hydrogen_is": "a hydroxyl", "hydrogen": [{"nearest_O_Å": 0.976, "next_O_Å": 2.04, "between_those_O_Å": 2.93, "nearest_O's_metals": "Sn at 2.16 Å (6 O), In at 2.24 Å (6 O), In at 2.48 Å (6 O)", "Bader_charge_e": 0.61}], "H's_wavenumbers_cm⁻¹": [3536, 868, 728], "film's_change": {"furthest_move": "O by 0.24 Å"}, "atoms_within_3.5_Å_xyz": "H 0.00 0.00 0.00; O -0.45 -0.65 -0.57; O 1.69 0.77 0.84; O -1.44 1.73 1.30; In 1.05 -1.17 -2.13; Sn -0.53 -2.62 0.33; Zn -2.67 0.13 1.04; O 1.02 -2.15 1.63; O 1.41 0.92 -2.36; O -1.83 -1.64 1.61; In 0.57 2.27 1.84; Zn -1.24 2.73 -0.32; Sn 1.94 -0.48 2.45; O 0.95 -3.02 -1.01; O 2.97 -1.16 -1.01; In -2.37 -1.19 -2.05; O 0.35 0.49 3.37; In 3.23 0.97 -0.74", "formation_energy_eV": {"r²SCAN": -1.41, "HSE06": -1.26, "DD-PBE0": -0.96, "HISS": -0.97, "HSE06, relaxed": -1.21}}, {"site": "O 130 (InSnZn)", "its_metals_in_the_perfect_film_(and_how_many_O_each_has)": "Zn at 1.86 Å (5 O), Sn at 2.02 Å (6 O), In at 2.15 Å (6 O)", "hydrogen_is": "a hydroxyl", "hydrogen": [{"nearest_O_Å": 0.988, "next_O_Å": 1.81, "between_those_O_Å": 2.75, "nearest_O's_metals": "Zn at 1.98 Å (5 O), Sn at 2.18 Å (6 O), In at 2.47 Å (6 O)", "Bader_charge_e": 0.61}], "H's_wavenumbers_cm⁻¹": [3290, 1177, 689], "film's_change": {"furthest_move": "O by 0.32 Å"}, "atoms_within_3.5_Å_xyz": "H 0.00 0.00 0.00; O -0.59 0.76 0.23; O 0.87 -1.58 0.21; Zn -2.38 0.01 -0.14; Sn 0.75 1.66 1.70; O 2.19 1.16 0.34; In 2.71 -0.76 -0.36; O 0.28 -0.04 2.84; In -1.02 2.99 -0.73; In -0.07 -3.17 -0.89; In 0.62 -2.38 2.20; O -2.43 -0.66 -2.13; O 0.61 2.67 -1.95; O 2.50 -0.37 -2.41", "formation_energy_eV": {"r²SCAN": -1.35, "HSE06": -1.22, "DD-PBE0": -0.91, "HISS": -0.88, "HSE06, relaxed": -1.17}}], "lowest_H⁻_at_charge_−1,_from_148_starts": [{"hydrogen_is": "H on metal", "hydrogen": [{"nearest_O_Å": 2.464, "its_metals": "Zn at 1.79 Å (4 O), In at 1.80 Å (5 O)", "Bader_charge_e": -0.42}], "H's_wavenumbers_cm⁻¹": [1544, 1105, 583], "film's_change": {"furthest_move": "O by 0.37 Å"}, "atoms_within_3.5_Å_xyz": "H 0.00 0.00 0.00; Zn -1.29 0.20 -1.22; In 1.38 1.07 -0.43; O -1.00 -1.79 1.37; O -2.51 0.56 0.43; In 0.96 -2.16 1.13; O 2.48 -0.68 0.65; O -0.10 1.36 -2.29; O -1.58 -1.67 -1.73; O -0.59 2.91 -0.13; O 1.59 2.03 1.59; O 2.07 -0.17 -2.30; O 1.38 -2.70 -0.83; O -1.04 1.15 2.98", "formation_energy_eV": {"r²SCAN": 1.15, "HSE06": 1.05, "DD-PBE0": 0.73, "HISS": 0.66, "HSE06, relaxed": 1.01}}, {"hydrogen_is": "H on metal", "hydrogen": [{"nearest_O_Å": 2.435, "its_metals": "Sn at 1.75 Å (5 O), Zn at 2.03 Å (4 O)", "Bader_charge_e": -0.41}], "H's_wavenumbers_cm⁻¹": [1777, 798, 693], "film's_change": {"furthest_move": "O by 1.05 Å", "move_over_0.5_Å": "3 O and 2 Zn", "bonds_broken": "3 Zn–O", "bonds_made": "1 Zn–O"}, "atoms_within_3.5_Å_xyz": "H 0.00 0.00 0.00; Sn -1.39 -1.03 0.21; Zn 0.31 1.53 1.31; O -0.19 1.22 -2.10; O 1.97 1.47 0.22; O -0.03 -2.33 1.09; In 1.82 0.94 -1.78; Zn 1.54 -2.25 -0.19; O -2.63 0.33 -0.70; O 0.62 0.26 2.71; O -1.38 2.31 0.83; O -2.08 -0.30 2.06; O 1.79 -1.32 -1.94; O -1.28 -1.83 -1.96; Zn 3.00 0.23 1.36; In -1.51 2.67 -1.28; O 2.72 -1.70 1.28", "formation_energy_eV": {"r²SCAN": 1.25, "HSE06": 1.01, "DD-PBE0": 0.69, "HISS": 0.36, "HSE06, relaxed": 0.96}, "notes": ["It came from the search at a single site, whose runs are in that one's record.", "The film doesn't go back once this form is undone, but in r²SCAN stays 0.25 eV over where it began, which could hide a gain of its own."]}, {"hydrogen_is": "H on metal", "hydrogen": [{"nearest_O_Å": 2.42, "its_metals": "Sn at 1.74 Å (5 O), Zn at 2.07 Å (4 O)", "Bader_charge_e": -0.4}], "H's_wavenumbers_cm⁻¹": [1791, 798, 673], "film's_change": {"furthest_move": "O by 1.03 Å", "move_over_0.5_Å": "1 O and 1 Zn", "bonds_broken": "2 Zn–O", "bonds_made": "1 Zn–O"}, "atoms_within_3.5_Å_xyz": "H 0.00 0.00 0.00; Sn -1.39 -1.03 0.21; Zn 0.38 1.57 1.30; O -0.20 1.20 -2.09; O 2.03 1.39 0.29; O -0.02 -2.34 1.08; In 1.80 0.99 -1.69; O -2.65 0.32 -0.69; Zn 1.57 -2.28 -0.19; O -1.37 2.27 0.85; O 0.61 0.25 2.71; O 1.77 -1.34 -1.94; O -2.08 -0.34 2.07; O -1.29 -1.84 -1.95; In -1.51 2.65 -1.26; Zn 3.02 0.16 1.40", "formation_energy_eV": {"r²SCAN": 1.32, "HSE06": 1.11, "DD-PBE0": 0.79, "HISS": 0.57, "HSE06, relaxed": 0.96}, "notes": ["Converging it again in HSE06 moved an atom by 0.6 Å, to another structure, whose energy is the one given."]}], "level_(+1/−1)_with_H⁻_alone_at_−1,_from_the_conduction_edge_eV": {"r²SCAN": 1.28, "HSE06": 1.13, "DD-PBE0": 0.82, "HISS": 0.66, "HSE06, relaxed": 1.09}, "methods_agree_on_its_sign": true, "lowest_hydroxyls_beside_two_trapped_electrons_at_charge_−1,_from_376_starts": [{"hydrogen_is": "a hydroxyl", "hydrogen": [{"nearest_O_Å": 0.992, "next_O_Å": 1.65, "between_those_O_Å": 2.62, "nearest_O's_metals": "Sn at 2.16 Å (6 O), In at 2.35 Å (5 O), In at 2.36 Å (6 O)", "Bader_charge_e": 0.61}], "trapped_electrons": {"of_the_highest_filled_level": "Sn with 4 O has 18% (and gains 0.88 e), Zn with 3 O has 10% (and gains 0.24 e)", "closest_of_those_metals": "Sn–Zn at 2.72 Å, against 3.27 in the perfect film"}, "H's_wavenumbers_cm⁻¹": [3118, 1094, 1022], "film's_change": {"furthest_move": "O by 2.50 Å", "move_over_0.5_Å": "1 O and 1 Zn", "bonds_broken": "1 In–O, 1 Sn–O and 2 Zn–O", "bonds_made": "1 In–O and 1 Sn–O"}, "atoms_within_3.5_Å_xyz": "H 0.00 0.00 0.00; O 0.51 -0.06 0.85; O -0.80 -0.25 -1.41; Zn 0.08 2.49 -0.53; In 1.03 -1.55 -1.76; Sn -0.45 -1.69 1.89; Zn -2.52 -0.44 -0.50; O 0.47 -2.57 0.19; O -2.18 -1.28 1.09; O 1.57 2.23 0.77; In 2.79 0.46 0.54; O 2.48 0.05 -1.52; In 0.35 1.69 2.41; O -0.45 -0.09 3.23; O 0.48 2.28 -2.43; Sn -0.99 0.76 -3.18", "formation_energy_eV": {"r²SCAN": 0.78, "HSE06": 0.54, "DD-PBE0": 0.22, "HISS": 0.07, "HSE06, relaxed": 0.5}, "notes": ["The film doesn't go back once this form is undone, but in r²SCAN stays 1.90 eV over where it began, which could hide a gain of its own."]}, {"hydrogen_is": "a hydroxyl", "hydrogen": [{"nearest_O_Å": 0.983, "next_O_Å": 1.83, "between_those_O_Å": 2.77, "nearest_O's_metals": "Sn at 2.12 Å (6 O), In at 2.36 Å (5 O), In at 2.41 Å (6 O)", "Bader_charge_e": 0.59}], "trapped_electrons": {"of_the_highest_filled_level": "In with 4 O has 24% (and gains 0.77 e), In with 5 O has 11% (and gains 0.27 e)", "closest_of_those_metals": "In–In at 2.90 Å, against 3.48 in the perfect film"}, "H's_wavenumbers_cm⁻¹": [3355, 1076, 879], "film's_change": {"furthest_move": "O by 2.83 Å", "move_over_0.5_Å": "2 O", "bonds_broken": "3 In–O and 2 Zn–O", "bonds_made": "1 In–O and 1 Sn–O"}, "atoms_within_3.5_Å_xyz": "H 0.00 0.00 0.00; O 0.51 -0.14 0.83; O -0.95 -0.37 -1.52; O -1.32 1.77 0.24; Zn 0.31 2.35 -0.71; Sn -0.53 -1.68 1.84; In 0.88 -1.57 -1.82; O 0.36 -2.63 0.16; Zn -2.59 -0.47 -0.46; In -0.15 1.75 2.16; O 1.50 2.19 0.84; O 2.33 0.05 -1.55; In 2.78 0.45 0.54; O -2.32 -1.60 1.00; O -0.76 -0.07 3.10; O 0.34 2.23 -2.60; Sn -1.17 0.74 -3.21", "formation_energy_eV": {"r²SCAN": 0.9, "HSE06": 0.69, "DD-PBE0": 0.37, "HISS": 0.28, "HSE06, relaxed": 0.65}, "notes": ["Here, in r²SCAN, the highest filled level lies over the conduction edge or within 0.3 eV of it, so in a larger cell the band may take its electrons.", "The film doesn't go back once this form is undone, but in r²SCAN stays 2.32 eV over where it began, which could hide a gain of its own."]}, {"hydrogen_is": "a hydroxyl", "hydrogen": [{"nearest_O_Å": 0.984, "next_O_Å": 1.78, "between_those_O_Å": 2.72, "nearest_O's_metals": "Sn at 2.21 Å (5 O), In at 2.21 Å (6 O), In at 2.50 Å (6 O)", "Bader_charge_e": 0.59}], "trapped_electrons": {"of_the_highest_filled_level": "Zn with 3 O has 17% (and gains 0.41 e), Sn with 5 O has 16% (and gains 0.67 e)", "closest_of_those_metals": "Zn–Sn at 2.65 Å, against 3.31 in the perfect film"}, "H's_wavenumbers_cm⁻¹": [3318, 1130, 885], "film's_change": {"furthest_move": "O by 3.21 Å", "move_over_0.5_Å": "1 O and 1 Zn", "bonds_broken": "1 In–O and 3 Zn–O", "bonds_made": "1 In–O and 1 Zn–O"}, "atoms_within_3.5_Å_xyz": "H 0.00 0.00 0.00; O 0.53 -0.14 0.82; O -1.01 -0.42 -1.40; O -1.30 1.82 0.39; Zn 0.30 2.38 -0.57; Sn -0.86 -1.61 1.71; In 0.86 -1.60 -1.80; O 0.24 -2.61 0.06; Zn -2.56 -0.70 -0.10; In 2.66 0.38 0.57; O 2.33 0.04 -1.55; O 1.57 2.20 0.95; In -0.09 1.80 2.27; O -0.72 -0.03 3.11; O 0.33 2.22 -2.45; Sn -1.19 0.70 -3.08", "formation_energy_eV": {"r²SCAN": 0.99, "HSE06": 0.91, "DD-PBE0": 0.6, "HISS": 0.7, "HSE06, relaxed": 0.86}, "notes": ["The film doesn't go back once this form is undone, but in r²SCAN stays 2.32 eV over where it began, which could hide a gain of its own."]}], "that_level_with_the_lower_of_H⁻_and_a_hydroxyl_beside_two_trapped_electrons_eV": {"r²SCAN": 1.09, "HSE06": 0.9, "DD-PBE0": 0.59, "HISS": 0.52, "HSE06, relaxed": 0.85}, "methods_agree_on_that_one's_sign": true, "notes": ["The defect was undone at 75 minima of charge +1, and the film gained under 0.05 eV at each."], "run_times": ["rough r²SCAN relaxations of a search, in our DFT code, 169 runs (145 to 146 atoms): 54 to 2,113 s each on 4 vCPUs (AMD EPYC, Intel Xeon).", "r²SCAN single points at the search's sites, with the search for lower states, in our DFT code, 4 runs (146 atoms): 41 to 92 s each on one H100.", "r²SCAN relaxation and single point, in our DFT code, 18 runs (145 to 146 atoms): 118 to 811 s each on 8 vCPUs (AMD EPYC, Intel Xeon).", "single points in HSE06, DD-PBE0, HISS, with the search for lower states, in our DFT code, 32 runs (145 to 146 atoms): 36 to 95 s each on one H100.", "HSE06 relaxation and single point, in our DFT code, 15 runs (145 to 146 atoms): 22 to 47 s each on one H100.", "single points in r²SCAN, HSE06, DD-PBE0, HISS, with the search for lower states, in our DFT code (145 atoms): 105 s on one H100.", "single points in HSE06, with the search for lower states, in our DFT code (145 atoms): 34 s on one H100.", "the whole cell's rough r²SCAN force constants, by finite differences, in our DFT code, 26 runs (146 atoms): 112 to 226 s each on one H100.", "r²SCAN saddle search and single point, in our DFT code, 17 runs (146 atoms): 155 to 904 s each on 8 vCPUs (AMD EPYC, Intel Xeon).", "HSE06 saddle search and single point, in our DFT code, 17 runs (146 atoms): 28 to 64 s each on one H100.", "the molecule H₂ in each method, in our DFT code (2 atoms): 128 s on 8 vCPUs (AMD EPYC).", "r²SCAN force constants by finite differences, in our DFT code, 14 runs (146 atoms): 244 to 1,068 s each on 8 vCPUs (AMD EPYC, Intel Xeon)."]}